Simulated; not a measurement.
{"formula": "Zr3RhPd2Zn3", "space_group": "P-62m", "property": "electric field gradients and quadrupole couplings", "method": {"name": "r²SCAN", "program": "our DFT code", "known_error": "In our tests on 74 crystals, 83 quadrupole couplings of various elements lay typically 10% from the measured ones, and within 25% four times in five, though small ones can be far off."}, "notes": ["The gradients are for atoms at rest. Vzz is the tensor's principal value of largest size. A coupling is the size of eQVzz/h, for the isotope's tabulated quadrupole moment Q (Stone, IAEA, INDC(NDS)-0833, 2021).", "The gradient at Pd is what is left of large parts that cancel. In our repeats of gradients over 0.3 × 10²¹ V/m² that passed our other checks, our DFT code's and VASP's sizes differed by over a quarter at 3 of 36 sites of Pd and 12 of 55 of Pt."], "caution": "Some of these results are doubtful; see the notes after them.", "values": {"sites": {"Zr": {"Vzz_1e21_V_per_m2": -2.34, "asymmetry": 0.68, "isotope": "91Zr", "quadrupole_coupling_size_MHz": 9.95, "highest_NQR_line_MHz": 2.77}, "Rh": {"Vzz_1e21_V_per_m2": 7.28, "asymmetry": 0.0}, "Pd": {"Vzz_1e21_V_per_m2": 13.4, "asymmetry": 0.0, "isotope": "105Pd", "quadrupole_coupling_size_MHz": 215, "highest_NQR_line_MHz": 64.4}, "Zn": {"Vzz_1e21_V_per_m2": 2.56, "asymmetry": 0.03, "Vzz_axis": "along c", "isotope": "67Zn", "quadrupole_coupling_size_MHz": 7.56, "highest_NQR_line_MHz": 2.27}}}, "structure": {"cell": {"a": 7.301, "c": 3.31}, "sites": [["Zr", "3f", 0.3811, 0, 0], ["Rh", "1a", 0, 0, 0], ["Pd", "2d", "1/3", "2/3", 0.5], ["Zn", "3g", 0.7209, 0, 0.5]], "relaxed_in": "r²SCAN", "starting_structure": "a calculated one from the Open Quantum Materials Database"}, "ground_state": {"method": "r²SCAN", "program": "our DFT code", "energy_above_hull_meV_per_atom": 40, "magnetic_order": "none"}, "notes_on_the_results": {"notes": ["At Zr, Rh and Pd, a coarser mesh of k-points may change the gradient by up to a quarter, or by 0.04 × 10²¹ V/m² where it is small."]}, "run_times": {"this_property": ["Our DFT code, r²SCAN single point with electric field gradients (9 atoms, 3,025 k-points): 26 s on 16 vCPUs (AMD EPYC).", "Our DFT code, r²SCAN single point with electric field gradients (9 atoms, 1,539 k-points): 51 s on 4 vCPUs (AMD EPYC).", "Together these used 10 vCPU-minutes."]}}